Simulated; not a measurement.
{"formula": "KI", "space_group": "Fm-3m", "property": "effective masses", "method": {"name": "r²SCAN+rVV10 without spin–orbit coupling or phonons, as the bare bands' conductivity masses, averaged over each edge's carriers at 300 K", "program": "The DFT code and BoltzTraP2 26.3.1", "known_error": "In our tests against HSE06 with spin–orbit coupling, r²SCAN's mean masses were 8% off for the electrons of 12 semiconductors and 13% off for the holes of nine, which were mostly too light."}, "notes": ["The distance to the next band is the least at one k-point, among the states within 0.1 eV of the edge.", "Spin–orbit coupling on its heavy atoms can change the masses markedly.", "Spin–orbit coupling splits a degenerate valence top, and in our tests on nine cubic crystals made the holes' density-of-states mass 1.8 times lighter.", "The remaining notes are on the crystal's structure and ground state.", "The gap of a halide in r²SCAN+rVV10 is typically 25 to 35% too narrow, by our tests.", "With spin–orbit coupling a gap in r²SCAN+rVV10 is usually too narrow, so it needn't be nearer the real one than the gap without."], "caution": "The crystal's structure or ground state is in some doubt; see the notes after the results.", "values": {"electron_mass_mₑ": 0.34, "electron_density_of_states_mass_mₑ": 0.33, "effective_density_of_conduction_states_at_300_K_per_cm3": 4.8e+18, "conduction_bottom_at": "Γ", "distance_to_the_next_conduction_band_eV": 2.23, "hole_mass_mₑ": 2.3, "hole_density_of_states_mass_mₑ": 4.2, "effective_density_of_valence_states_at_300_K_per_cm3": 2.1e+20, "valence_top_at": "Γ", "distance_to_the_next_valence_band_eV": 0.0}, "measured": ["Measured: electron mass 0.54 m_e (rock salt, polaron mass).", "Measured: electron mass 0.536 m_e (polaron mass, low temperature, cyclotron resonance).", "Measured: electron mass 0.536 m_e (polaron mass, cyclotron resonance)."], "structure": {"cell": {"a": 7.005}, "sites": [["K", "4a", 0, 0, 0], ["I", "4b", 0.5, 0.5, 0.5]], "relaxed_in": "r²SCAN+rVV10", "starting_structure": "a measured one from the Crystallography Open Database"}, "ground_state": {"method": "r²SCAN+rVV10", "program": "dft", "energy_above_hull_meV_per_atom": 0, "magnetic_order": "none"}, "notes_on_the_results": {"notes": ["Three bands meet at the valence top.", "The remaining notes are on the crystal's structure and ground state.", "Only estimates put some other structures of this formula higher, so one may still be lower. They rest partly on a stored DFT result in the DFT code's r²SCAN, shifted by a fit to the scale of the DFT code's r²SCAN+rVV10, and partly on structures that a learned potential relaxed, and DFT didn't."]}, "run_times": {"this_property": ["r²SCAN+rVV10 single point with band energies, 6 runs (2 atoms, 5×5×5 k-mesh): from 4 s (bands at 35 k-points) to 6 s (bands at 320 k-points) on 4 vCPUs (AMD EPYC), summing to 31 s.", "BoltzTraP2, band interpolation and Boltzmann transport (2 atoms, 4 bands, 111 irreducible k-points): 13 s on 4 vCPUs (Intel Xeon).", "Together these used 2.9 vCPU-minutes."]}}